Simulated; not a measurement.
{"formula": "Sr7Nb6O21", "space_group": "R-3", "property": "electron–phonon coupling and superconductivity", "method": {"name": "An attempt at harmonic phonons and their coupling to the electrons by linear response in PBEsol, without spin–orbit coupling", "program": "dft", "known_error": "In our tests on 33 superconductors, which were without spin–orbit coupling, it missed the measured transition temperatures by a factor of about two on average, and 19 values of λ that are inferred from experiment by a factor of 1.4."}, "notes": ["It's in PBEsol since the DFT code's linear response in r²SCAN, as we've set it up, could have outlasted the time that we give a run."], "structure": {"cell": {"a": 5.679, "c": 48.53}, "sites": [["Sr", "3a", 0, 0, 0], ["Sr", "6c", 0, 0, 0.1525], ["Sr", "6c", 0, 0, 0.2327], ["Sr", "6c", 0, 0, 0.3837], ["Nb", "6c", 0, 0, 0.0728], ["Nb", "6c", 0, 0, 0.3095], ["Nb", "6c", 0, 0, 0.457], ["O", "9e", 0.5, 0, 0], ["O", "18f", 0.0048, 0.4623, 0.2398], ["O", "18f", 0.001, 0.4388, 0.1404], ["O", "18f", 0.0054, 0.5243, 0.6196]], "relaxed_in": "r²SCAN", "starting_structure": "a measured one from the Crystallography Open Database"}, "values": {"electron_phonon_coupling_lambda": null, "superconducting_temperature_K": null}, "ground_state": {"method": "r²SCAN", "program": "dft", "energy_above_hull_meV_per_atom": 0, "magnetic_order": "none"}, "notes_on_the_results": {"notes": ["No value is given. In PBEsol it has an imaginary harmonic phonon, of 4.2i meV at Γ, but the energy's curvature along that mode is only −0.069 eV/Å². That is small enough to be an error of the meshes or the functional. Over the two modes of that frequency, O has 99% of the atoms' mean square displacement. That displacement is 51% in the plane of a and b and 49% along c. Of the mean square motion between O and its nearest neighbours (Nb), nearly all is across the bonds. No larger mesh was tried, by our limits on a calculation's memory and time. For the linear response, the crystal was first relaxed again in PBEsol, where its volume is 1.5% smaller.", "The remaining notes are on the crystal's structure and ground state.", "The ground state's Fermi level lies about 0.4 eV above a gap of about 3.0 eV, with 2 electrons between them for every 34 atoms."]}, "run_times": {"this_property": ["PBEsol single point (34 atoms, 25 k-points): 12 s on 4 vCPUs (AMD EPYC).", "PBEsol single point (34 atoms, 196 k-points): 13 s on 16 vCPUs (AMD EPYC).", "PBEsol relaxation (34 atoms, 98 k-points, 8 steps): 19 s on 16 vCPUs (AMD EPYC).", "PBEsol DFPT electron–phonon coupling with its ground state, Boltzmann resistivity and Eliashberg equations, stopped early after an imaginary phonon (34 atoms, 108 k-points, 4-point q-mesh): 8.6 min on 60 vCPUs (Intel Xeon).", "Together these used 8.7 vCPU-hours."]}}